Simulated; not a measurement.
{"formula": "RbCl", "space_group": "Fm-3m", "property": "the electronic and static permittivities, Born charges and optical vibrations at Γ", "method": {"name": "the dielectric response, starting from the crystal as relaxed in revPBE", "program": "our DFT code", "run_in": "revPBE", "as_run": ["Our DFT code calculated the response to a field and the vibrations at Γ by perturbation theory in revPBE, for the relaxed crystal."], "by_quantity": ["birefringence: revPBE, of the electrons alone, at long wavelengths; in size", "refractive index: revPBE, of the electrons alone, at long wavelengths"], "in_general": "Perturbation theory gives the electronic permittivity and, except in most magnets, the Born charges. Where it can't take the ground state's functional, another stands in. Harmonic vibrations give the ions' part. Against measurements, r²SCAN's electronic permittivity was typically 5% off (HSE06's 2%), at worst 31% high or 66% low, and the top frequency 3%. Across 120 crystals, r²SCAN's static permittivity was typically 4% off below 20, and 21% above. Our DFT code gives the electrons' response and force constants. A repeat uses VASP. Our own scripts take slopes where runs give only forces or Berry phases, impose symmetry and sum rules, find the modes, and apply Gonze and Lee's formulas."}, "notes": ["Our DFT code calculated the response to a field and the vibrations at Γ by perturbation theory in revPBE, for the relaxed crystal."], "values": {"electronic_permittivity": 2.16, "static_permittivity": 6.8, "refractive_index": 1.47, "birefringence": 0, "lowest_optical_vibration_at_Γ_in_cm⁻¹": 85, "highest_vibration_at_Γ_without_the_longitudinal_shift_in_cm⁻¹": 85, "highest_vibration_at_Γ_with_the_longitudinal_shift_in_cm⁻¹": 150}, "structure": {"cell": {"a": 6.881}, "sites": [["Rb", "4a", 0, 0, 0], ["Cl", "4b", 0.5, 0.5, 0.5]], "relaxed_in": "revPBE", "starting_structure": "a measured one from the Crystallography Open Database"}, "notes_on_the_results": {"notes": ["Electronic permittivity ε∞, with the ions held: 2.16. Well below the gap and above the vibrations, the mean gives a refractive index of 1.470.", "Born charges in e, as means over directions: Rb +1.17, Cl −1.17.", "Static permittivity, with the ions free and the cell held: 6.77. The ions' part comes from the vibration at 85 cm⁻¹, whose kinetic energy is 71% Cl and 29% Rb.", "Optical vibrations at Γ, without the longitudinal shift, in cm⁻¹: 85* (×3). Those marked * are infrared-active. With the field that a long polar wave brings, the highest frequency in any direction is 150 cm⁻¹."]}, "run_times": {"this_calculation": ["Our DFT code, revPBE DFPT Γ-point phonons, permittivity and Born charges with their ground state (2 atoms, 5×5×5 k-mesh): 3 s on 4 vCPUs (Intel Xeon)."]}}